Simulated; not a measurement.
{"formula": "Rb4PuO4", "space_group": "C2/m", "property": "altermagnetism and spin splitting", "method": {"name": "r²SCAN+rVV10", "program": "dft", "known_error": "Its classing of a given order agreed with a second analysis for all 137 antiferromagnets in our tests, so it is as sure as the calculated order and structure."}, "notes": ["These values belong to the calculated collinear order, which may well not be the real one, and another order would have others.", "The values leave out spin–orbit coupling.", "The remaining notes are on the crystal's structure and ground state.", "A partly filled 5f shell has several states in r²SCAN, and a calculation can end in one that is up to 0.1 eV per atom above the lowest, with another gap and another ranking of the magnetic orders.", "The moments on plutonium are the spins alone, without the orbital moment, which opposes the spin and is usually as large or larger. The real moments on plutonium, and their order, may be quite different, or they may vanish.", "r²SCAN+rVV10 can give a metal moments that are too large, or that the real one lacks, and can choose the wrong order."], "caution": "The crystal's structure or ground state is in some doubt; see the notes after the results.", "values": {"is_altermagnet": false, "largest_spin_moment_within_a_sphere_μB": 2.7}, "structure": {"cell": {"a": 12.935, "b": 3.607, "c": 11.348, "beta": 109.68}, "sites": [["Rb", "4i", 0.2208, 0, 0.8507], ["Rb", "4i", 0.4279, 0, 0.6848], ["Pu", "2a", 0, 0, 0], ["O", "4i", 0.1195, 0, 0.1625], ["O", "4i", 0.422, 0, 0.0656]], "relaxed_in": "r²SCAN+rVV10", "starting_structure": "a calculated one from the Alexandria database"}, "ground_state": {"method": "r²SCAN+rVV10", "program": "dft", "energy_above_hull_meV_per_atom": 2, "magnetic_order": "antiferromagnetic"}, "notes_on_the_results": {"notes": ["In the calculated order, spins are parallel out to 11.10 Å, and opposed in all of the Pu–Pu pairs at 11.15 Å and in all at 11.35 Å. The real crystal's pattern can be another.", "It isn't an altermagnet, since a translation takes one spin's atoms to the other's, which makes the two spins' bands the same at every k-point. None of the orders that were searched is one.", "The remaining notes are on the crystal's structure and ground state.", "r²SCAN puts the filled 5f levels of plutonium too high and the empty ones too low, which can close a gap. Such salts are usually insulators, so the real crystal may well have a gap."]}}